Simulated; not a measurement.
{"material": "amorphous SiO₂/largely crystalline HfO₂ with an oxide layer of 50% Al and 50% Ta", "family": "dipole layers between amorphous silica and largely crystalline hafnia", "design": {"dopant": "Ta", "codopant": "Al", "share": 50}, "added_cations_1e14_per_cm2": {"Al": 3.63, "Ta": 3.63}, "method": "Learned potentials made this structure. NEP89 quenched the two films, and PET-MAD relaxed them, and then, with every mass set to 25 u, melted the middle of the stack at 5000 K, held it at 3200 K for 4.5 ps, cooled it to 1400 K in 9 ps and then to 100 K, and relaxed it. r²SCAN at 500 eV (PAW, Γ point, dipole correction) then relaxed it for up to 12 steps, towards 0.12 eV/Å. Atoms tagged 0 stayed where the potentials put them, and those tagged 2 moved as one body. The undoped stacks' and crystalline oxides' values were calculated beforehand in the DFT code, with the same PAW files. A threshold shift is the vacuum step of a blank, which is the same stack with a layer of HfO₂, less this stack's.", "check_against_measurements": "This method missed its check: for six elements, differences between mean shifts were 0.32 V off, where 0.25 was allowed and predicting no change gives 0.44. That supports a large change's direction, and not its size. The other quantities are unchecked. Measured with Al alone, in other stacks: +40 mV for each 10¹⁴/cm² (Suarez-Segovia et al., IEEE Electron Device Letters), and +0.12 V for 0.56 nm of its oxide (Zheng et al., IEEE Transactions on Electron Devices, 2022).", "limits": "There is no silicon channel, gate metal or fixed charge, and the layer was put at the interface by hand. The potentials have no explicit long-range electrostatics. PET-MAD's energies favour large dipoles more than r²SCAN's do, so it probably exaggerates differences between layers. The slab's free faces can set its gap. The melt's height is fixed by an assumed volume for each oxide, which the added thickness mostly repeats.", "note": "This is one small glass. Its step scatters from glass to glass by 0.6 to 1.2 V, depending on the layer, so only the mean of many is a prediction. A state's shares are as the DFT code divides it among the atoms, and another division would give other shares.", "zero_of_the_shifts": "The blank only adds HfO₂ to HfO₂, which should shift nothing, yet its vacuum step lies 0.26 ± 0.05 V from that of the stack with no layer, for an unknown cause. So the zero of these shifts is unsure by about that much, and those from the blank were mostly more negative than the measured ones.", "threshold_shift_of_all_cells_V": {"mean": 0.101, "standard_error": 0.066, "cells": 125, "mean_from_the_stack_with_no_layer": 0.368}, "r2SCAN": {"vacuum_step_hafnia_less_silica_eV": -2.181, "slab_gap_eV": 2.556, "highest_filled_state_shares": {"O": 0.93, "Si": 0.07, "Hf": 0.0, "Al": 0.0, "Ta": 0.0}, "lowest_empty_state_shares": {"O": 0.43, "Si": 0.01, "Hf": 0.23, "Al": 0.0, "Ta": 0.33}, "threshold_shift_V": 0.829, "largest_force_left_eV_per_angstrom": 0.044, "dopants": {"Al": {"effective_coordination_number": 4.28, "oxygen_bond_angstrom": 1.798, "share_of_its_oxygens_on_Si": 0.38, "share_of_its_oxygens_on_Hf": 0.69}, "Ta": {"effective_coordination_number": 4.85, "oxygen_bond_angstrom": 1.933, "share_of_its_oxygens_on_Si": 0.3, "share_of_its_oxygens_on_Hf": 0.7}}, "Si_O_Si_bridges": 41, "oxygens_on_one_Si": 13, "O_O_bonds": 0}, "structure_from_the_learned_potentials": {"cell_angstrom": [10.5, 10.5, 29.0], "elements": "O O O O Si O O Si O Si O Si O O O O O Si Si O O Si Si Si O Si O O O Si O O O Si Si O O O Si O Si O O Si O Si O O Si O O O O O Si O O O O O O Si O Si Si O O O Si O O Si O O Hf O O O O O Hf O Hf Hf O O O Hf Hf O Hf Hf O O Hf Hf O O O O O O O O O Hf O O Hf Hf O O O O O O O Hf O O O Hf Hf Hf O Hf Hf O O O Hf O O O Hf O O O Hf O Hf O Hf O O Al O O O O O Al O Ta O Al O O O O Ta O Ta Al O Ta O O", "tags": "111010101100111010101010011111110101000001110000000000011001110011110001112212122212112122222111111122121221212212112121112111222212211221112122111111111111111111111111", "positions_angstrom": [[6.695, 5.138, 16.202], [7.615, 7.699, 10.176], [10.498, 2.684, 12.864], [5.884, 2.443, 5.703], [0.728, 3.018, 11.421], [0.564, 1.267, 5.618], [7.014, 2.245, 12.296], [8.22, 1.629, 8.503], [9.285, 6.042, 9.2], [5.737, 3.002, 12.901], [4.979, 0.571, 7.469], [3.121, 4.092, 7.886], [7.703, 10.341, 11.723], [0.102, 9.037, 9.905], [2.896, 5.718, 12.112], [8.508, 2.124, 5.464], [3.576, 10.352, 15.133], [9.2, 8.319, 6.08], [1.346, 8.502, 9.203], [8.0, 7.351, 5.474], [5.859, 0.901, 10.134], [5.835, 0.018, 8.722], [8.102, 7.057, 11.608], [1.862, 1.843, 8.98], [3.276, 1.653, 5.834], [4.198, 8.055, 9.155], [8.31, 1.914, 10.08], [3.186, 4.829, 9.368], [1.439, 6.662, 10.012], [2.974, 5.954, 10.525], [0.253, 4.463, 10.843], [4.221, 6.983, 10.36], [7.012, 6.582, 7.751], [10.39, 5.97, 10.383], [3.934, 6.487, 6.373], [2.892, 8.942, 9.491], [9.583, 1.3, 7.7], [5.411, 6.386, 5.679], [4.66, 1.943, 6.653], [0.157, 7.94, 5.431], [6.974, 6.236, 6.15], [3.809, 1.916, 16.562], [3.253, 1.782, 9.809], [0.4, 2.553, 14.45], [1.915, 0.639, 7.889], [9.534, 1.0, 6.096], [1.792, 3.168, 8.018], [2.84, 7.321, 5.514], [8.152, 7.243, 8.712], [7.395, 0.229, 8.315], [2.162, 9.77, 5.628], [4.149, 7.168, 7.815], [7.429, 4.682, 5.832], [3.195, 5.057, 6.598], [1.643, 8.293, 6.011], [3.741, 0.784, 12.184], [7.222, 5.777, 12.118], [9.048, 9.944, 5.829], [7.467, 2.858, 7.745], [9.693, 6.747, 11.62], [4.741, 3.199, 11.658], [7.213, 1.194, 11.055], [4.41, 3.12, 7.742], [1.981, 0.748, 6.243], [3.524, 2.137, 11.367], [0.688, 1.987, 10.131], [5.486, 8.997, 9.033], [2.269, 3.026, 11.874], [7.337, 3.072, 6.137], [9.196, 7.953, 7.683], [1.437, 8.235, 7.608], [2.622, 0.97, 15.828], [7.386, 3.391, 19.938], [0.261, 0.372, 19.499], [2.122, 0.436, 23.141], [0.37, 6.835, 23.565], [6.004, 4.3, 13.856], [2.126, 9.683, 21.557], [1.466, 0.639, 16.898], [5.623, 9.69, 21.553], [9.121, 0.438, 23.139], [5.623, 7.163, 21.754], [0.551, 1.92, 18.213], [5.622, 0.44, 23.138], [5.077, 2.082, 14.127], [8.93, 0.208, 17.665], [5.622, 1.913, 21.748], [5.682, 4.514, 19.475], [7.374, 8.277, 22.037], [7.373, 4.395, 23.51], [5.622, 5.69, 23.142], [0.374, 3.023, 22.039], [3.874, 4.394, 23.514], [9.356, 2.979, 17.867], [9.236, 9.497, 19.307], [2.102, 9.872, 19.416], [5.647, 7.96, 17.789], [3.755, 7.614, 16.0], [3.896, 10.21, 18.209], [9.592, 1.988, 15.277], [0.373, 4.393, 23.51], [9.123, 7.158, 21.744], [3.945, 3.212, 19.906], [7.376, 6.837, 23.564], [7.401, 8.808, 19.825], [7.373, 3.027, 22.036], [2.123, 7.156, 21.751], [0.377, 8.401, 19.942], [3.871, 8.275, 22.041], [9.101, 4.404, 19.336], [7.373, 9.645, 23.512], [0.371, 9.642, 23.508], [6.394, 10.277, 16.506], [2.123, 1.906, 21.749], [5.769, 0.96, 19.232], [9.326, 7.87, 17.988], [3.87, 6.836, 23.569], [7.6, 6.769, 17.38], [9.124, 1.909, 21.749], [8.615, 5.236, 14.49], [3.6, 4.547, 15.718], [2.03, 4.64, 19.329], [3.872, 3.026, 22.039], [5.243, 3.552, 15.8], [7.188, 5.824, 19.116], [3.52, 7.337, 17.92], [2.122, 5.686, 23.142], [5.622, 4.441, 21.555], [3.872, 1.586, 23.565], [3.874, 9.644, 23.514], [5.389, 8.656, 15.57], [7.372, 1.587, 23.562], [9.12, 9.686, 21.554], [3.825, 8.444, 19.899], [5.547, 9.476, 19.32], [9.124, 4.435, 21.553], [0.372, 1.584, 23.568], [0.277, 5.744, 19.514], [8.783, 3.914, 15.99], [1.824, 6.031, 17.606], [9.122, 5.689, 23.136], [5.357, 3.332, 17.865], [0.374, 8.272, 22.036], [2.125, 4.435, 21.558], [1.808, 3.522, 17.699], [7.448, 9.616, 13.238], [2.856, 8.354, 13.28], [9.089, 5.373, 17.396], [1.743, 6.186, 14.849], [5.192, 6.902, 14.092], [5.753, 9.73, 13.811], [0.477, 7.198, 18.462], [7.167, 7.603, 15.531], [4.229, 1.744, 18.495], [7.766, 7.898, 12.987], [1.882, 4.9, 16.088], [1.831, 1.788, 14.638], [8.36, 10.212, 14.599], [7.233, 2.486, 15.976], [1.811, 8.419, 18.032], [7.002, 6.097, 14.037], [0.469, 3.944, 15.363], [7.978, 0.692, 16.104], [4.432, 0.406, 13.687], [3.929, 5.686, 19.094], [3.174, 6.732, 13.801], [2.471, 1.388, 19.206], [0.388, 3.242, 19.905]]}, "structure_after_r2SCAN": {"cell_angstrom": [10.5, 10.5, 29.0], "elements": "O O O O Si O O Si O Si O Si O O O O O Si Si O O Si Si Si O Si O O O Si O O O Si Si O O O Si O Si O O Si O Si O O Si O O O O O Si O O O O O O Si O Si Si O O O Si O O Si O O Hf O O O O O Hf O Hf Hf O O O Hf Hf O Hf Hf O O Hf Hf O O O O O O O O O Hf O O Hf Hf O O O O O O O Hf O O O Hf Hf Hf O Hf Hf O O O Hf O O O Hf O O O Hf O Hf O Hf O O Al O O O O O Al O Ta O Al O O O O Ta O Ta Al O Ta O O", "tags": "111010101100111010101010011111110101000001110000000000011001110011110001112212122212112122222111111122121221212212112121112111222212211221112122111111111111111111111111", "positions_angstrom": [[6.397, 5.104, 16.093], [7.598, 7.72, 10.153], [10.301, 2.598, 12.706], [5.884, 2.443, 5.703], [0.636, 2.979, 11.343], [0.564, 1.267, 5.618], [6.954, 2.241, 12.267], [8.22, 1.629, 8.503], [9.26, 6.032, 9.19], [5.636, 2.962, 12.802], [4.979, 0.571, 7.469], [3.121, 4.092, 7.886], [7.687, 10.337, 11.679], [0.078, 8.995, 9.91], [2.83, 5.636, 12.069], [8.508, 2.124, 5.464], [3.406, 10.252, 14.959], [9.2, 8.319, 6.08], [1.328, 8.494, 9.201], [8.0, 7.351, 5.474], [5.843, 0.912, 10.123], [5.835, 0.018, 8.722], [8.06, 6.999, 11.54], [1.862, 1.843, 8.98], [3.276, 1.653, 5.834], [4.18, 8.053, 9.157], [8.304, 1.929, 10.081], [3.182, 4.823, 9.358], [1.414, 6.648, 9.99], [2.945, 5.943, 10.501], [0.228, 4.442, 10.777], [4.189, 6.979, 10.365], [7.012, 6.582, 7.751], [10.376, 5.962, 10.36], [3.934, 6.487, 6.373], [2.87, 8.933, 9.501], [9.583, 1.3, 7.7], [5.411, 6.386, 5.679], [4.66, 1.943, 6.653], [0.157, 7.94, 5.431], [6.974, 6.236, 6.15], [3.552, 1.834, 16.346], [3.245, 1.794, 9.778], [0.189, 2.428, 14.278], [1.915, 0.639, 7.889], [9.534, 1.0, 6.096], [1.792, 3.168, 8.018], [2.84, 7.321, 5.514], [8.152, 7.243, 8.712], [7.395, 0.229, 8.315], [2.162, 9.77, 5.628], [4.149, 7.168, 7.815], [7.429, 4.682, 5.832], [3.195, 5.057, 6.598], [1.643, 8.293, 6.011], [3.613, 0.724, 12.088], [7.131, 5.727, 11.977], [9.048, 9.944, 5.829], [7.467, 2.858, 7.745], [9.645, 6.688, 11.614], [4.646, 3.165, 11.573], [7.198, 1.194, 11.026], [4.41, 3.12, 7.742], [1.981, 0.748, 6.243], [3.423, 2.112, 11.339], [0.648, 1.944, 10.076], [5.465, 9.004, 9.05], [2.157, 2.966, 11.874], [7.337, 3.072, 6.137], [9.196, 7.953, 7.683], [1.437, 8.235, 7.608], [2.398, 0.838, 15.638], [7.126, 3.283, 19.688], [0.022, 0.257, 19.298], [1.859, 0.333, 22.882], [0.107, 6.731, 23.306], [5.835, 4.279, 13.731], [1.863, 9.579, 21.298], [1.244, 0.483, 16.704], [5.36, 9.587, 21.294], [8.858, 0.334, 22.88], [5.36, 7.06, 21.495], [0.264, 1.778, 17.978], [5.359, 0.336, 22.879], [4.938, 2.03, 13.997], [8.758, 0.191, 17.494], [5.359, 1.81, 21.489], [5.441, 4.428, 19.235], [7.111, 8.173, 21.778], [7.11, 4.291, 23.251], [5.359, 5.586, 22.883], [0.111, 2.919, 21.78], [3.611, 4.29, 23.255], [9.094, 2.893, 17.65], [8.994, 9.391, 19.071], [1.85, 9.763, 19.154], [5.372, 7.852, 17.549], [3.498, 7.509, 15.774], [3.64, 10.117, 17.946], [9.401, 1.872, 15.13], [0.11, 4.289, 23.251], [8.86, 7.055, 21.485], [3.677, 3.114, 19.659], [7.113, 6.733, 23.305], [7.143, 8.704, 19.555], [7.11, 2.923, 21.777], [1.86, 7.052, 21.492], [0.128, 8.29, 19.693], [3.608, 8.171, 21.782], [8.839, 4.314, 19.102], [7.11, 9.541, 23.253], [0.108, 9.538, 23.249], [6.183, 10.187, 16.402], [1.86, 1.802, 21.49], [5.496, 0.873, 19.02], [9.088, 7.785, 17.75], [3.608, 6.732, 23.31], [7.344, 6.679, 17.186], [8.861, 1.805, 21.491], [8.387, 5.244, 14.403], [3.365, 4.502, 15.529], [1.767, 4.513, 19.081], [3.609, 2.922, 21.78], [5.018, 3.517, 15.629], [6.946, 5.74, 18.941], [3.266, 7.22, 17.7], [1.859, 5.582, 22.884], [5.359, 4.338, 21.296], [3.609, 1.482, 23.306], [3.611, 9.54, 23.255], [5.162, 8.57, 15.396], [7.108, 1.484, 23.304], [8.857, 9.582, 21.295], [3.572, 8.351, 19.636], [5.297, 9.396, 19.056], [8.86, 4.332, 21.294], [0.11, 1.48, 23.309], [0.023, 5.64, 19.286], [8.598, 3.827, 15.789], [1.568, 5.912, 17.397], [8.859, 5.585, 22.878], [5.118, 3.222, 17.654], [0.11, 8.168, 21.777], [1.862, 4.331, 21.299], [1.529, 3.4, 17.452], [7.329, 9.546, 13.132], [2.566, 8.282, 13.161], [8.839, 5.287, 17.2], [1.449, 6.094, 14.682], [4.999, 6.897, 13.918], [5.632, 9.684, 13.678], [0.222, 7.086, 18.212], [6.955, 7.562, 15.367], [3.96, 1.648, 18.265], [7.647, 7.833, 12.898], [1.632, 4.79, 15.883], [1.608, 1.657, 14.46], [8.196, 10.115, 14.52], [7.027, 2.434, 15.759], [1.56, 8.297, 17.785], [6.796, 6.084, 13.867], [0.235, 3.839, 15.152], [7.745, 0.632, 15.959], [4.317, 0.35, 13.568], [3.677, 5.572, 18.858], [2.934, 6.697, 13.743], [2.208, 1.281, 18.975], [0.132, 3.123, 19.655]]}, "run_times": ["melt and quench of 2 cells with the learned potential PET-MAD, 64 runs (168 atoms): 2,241 to 5,120 s each on 4 vCPUs (AMD EPYC, Intel Xeon).", "r²SCAN relaxation, 128 runs (168 atoms): 85 to 1,260 s each on 16 vCPUs (AMD EPYC, Intel Xeon).", "HSE06 single point, 3 runs (168 atoms): 426 to 1,190 s each on 16 vCPUs (AMD EPYC, Intel Xeon)."]}